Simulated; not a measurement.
{"formula": "BaYb2CuO5", "space_group": "Pnma", "property": "relaxed structure and ground state", "method": {"name": "PBE", "program": "dft", "in_general": "The crystal is relaxed with density functional theory in a plane-wave PAW code, using PBE, a GGA functional, with spin. DFT starts from a learned potential's guess (PET-MAD or PET-OMat) where that lies near the starting structure, and from the starting structure too where the guess goes far. A few collinear magnetic orders are tried wherever a moment survives, and the relaxation keeps the starting symmetry unless such an order lowers it. All this is at 0 K, for perfectly ordered crystals, without zero-point energy, spin–orbit coupling, a Hubbard U or long-range dispersion forces.", "caveats": ["The ground state's runs didn't search the filling of the open d or f shell, so a state of lower energy, perhaps with a gap, may have been missed."]}, "notes": ["Yb's 4f electrons are in the valence. Functionals often place such levels poorly, and we haven't tested PBE on them."], "values": {"volume_Å3_per_atom": 13.73, "density_g_per_cm3": 8.42, "formation_energy_eV_per_atom": -2.351, "band_gap_eV": 0.0, "magnetic_order": "ferrimagnetic", "net_spin_moment_μB_per_formula_unit": 1.0, "largest_atomic_spin_moment_μB": 0.7}, "structure": {"cell": {"a": 12.132, "b": 5.634, "c": 7.234}, "sites": [["Ba", "4c", 0.0966, 0.25, 0.0639], ["Yb", "4c", 0.2141, 0.25, 0.6096], ["Yb", "4c", 0.4273, 0.25, 0.8907], ["Cu", "4c", 0.3383, 0.25, 0.2748], ["O", "4c", 0.4015, 0.25, 0.5823], ["O", "8d", 0.0692, 0.5088, 0.6618], ["O", "8d", 0.2303, 0.0066, 0.3506]], "relaxed_in": "PBE", "starting_structure": "a measured one from the Crystallography Open Database", "before_relaxation": {"space_group": "Pnma", "cell": {"a": 12.065, "b": 5.615, "c": 7.057}, "sites": [["Ba", "4c", 0.0952, 0.25, 0.0708], ["Yb", "4c", 0.2116, 0.25, 0.6176], ["Yb", "4c", 0.4262, 0.25, 0.8972], ["Cu", "4c", 0.3406, 0.25, 0.2874], ["O", "4c", 0.3989, 0.25, 0.5847], ["O", "8d", 0.0671, 0.5065, 0.6649], ["O", "8d", 0.2279, 0.0025, 0.3594]]}}, "measured": ["Measured at an unlisted temperature: a = 12.065 Å, b = 5.615 Å and c = 7.057 Å (Salinas-Sanchez et al., Journal of Solid State Chemistry, 1992; COD 1006056). The relaxed volume is 3.4% larger. In the measured cell, the relaxed fractional coordinates put every atom within 0.10 Å of its measured place."], "notes_on_the_results": {"notes": ["Relaxed BaYb₂CuO₅: space group Pnma, 36 atoms in the primitive cell, 13.73 Å³ per atom, 8.42 g/cm³", "Neighbours: Ba has 11 O at 2.59 to 3.27 Å. Yb1 has 7 O at 2.28 to 2.36 Å. Yb2 has 7 O at 2.25 to 2.41 Å and 1 Cu at 2.98 Å. Cu has 5 O (2 at 1.94, 2 at 1.98 and 1 at 2.35 Å) and 2 Yb at 2.85 and 2.98 Å [CuO₅ square pyramid]. O1 has 2 Yb at 2.25 and 2.28 Å, 1 Cu at 2.35 Å and 3 Ba (1 at 2.59 and 2 at 2.82 Å). O2 and O3 have 1 Cu at 1.94 to 1.98 Å, 3 Yb at 2.29 to 2.41 Å and 2 Ba at 2.97 to 3.27 Å. The shortest Yb–Yb distance is 3.29 Å, Ba–Cu 3.31 Å, Ba–Yb 3.58 Å and Ba–Ba 3.78 Å.", "Formation energy: −2.351 eV per atom, from bcc Ba (space group Im-3m), fcc Yb (space group Fm-3m), fcc Cu (space group Fm-3m) and O₂ molecules.", "Magnetism: undecided, since the lowest states are too close to rank with confidence. One has a net moment of 0.2 μB per formula unit, and the results here are for another, which is ferrimagnetic, with a net moment of 1.00 μB per formula unit (μ₀M = 0.095 T). The moments within atomic spheres, whose radii are about 0.4 of each atom's shortest bond and so grow with it, are Yb1 0.70, Yb2 0.63, Cu −0.29, O1 0.05 μB.", "This is the lowest state found from 51 collinear starts. On the structure relaxed from parallel spins, rougher runs with fewer k-points give the states these energies in meV per Yb, by the share of pairs that are opposed: this order (none of Cu–Cu at 5.06 Å, none of Yb1–Yb2 at 3.29 Å, none of Yb1–Yb1 at 4.67 Å and all of Cu–Yb1 at 2.85 Å), 0; none of Cu–Cu at 5.06 Å, half of Yb1–Yb2 at 3.29 Å, none of Yb1–Yb1 at 4.67 Å and half of Cu–Yb1 at 2.85 Å, +3.2; none of Cu–Cu at 5.06 Å, 1/4 of Yb1–Yb2 at 3.29 Å, half of Yb1–Yb1 at 4.67 Å and 3/4 of Cu–Yb1 at 2.85 Å, +5.2; all of Cu–Cu at 5.06 Å, none of Yb1–Yb2 at 3.29 Å, all of Yb1–Yb1 at 4.67 Å and none of Cu–Yb1 at 2.85 Å, +9.5. Some spins of a parallel start turned over by themselves, so there is no relaxed parallel state to compare with. The list leaves out further states, from +6.2 up.", "Band gap (PBE): none, or under 0.05 eV, as the valence and conduction bands touch or nearly do. The density of states at the Fermi level, averaged over about 0.1 eV, is 1.35 per eV per atom. Its spin polarisation is 97%, in favour of the minority spin. It is on the verge of being a half-metal, and isn't counted as one: the majority spin has a gap of 0.31 eV, with the Fermi level within 0.05 eV of its upper edge."]}, "run_times": {"this_calculation": ["The learned potential PET-MAD, first guess at the structure, which DFT may not use (36 atoms): 11 s on 4 vCPUs (Intel Xeon).", "PBE single point, 2 runs (36 atoms): 26 s (40 k-points, light settings) and 4.0 min (16 k-points, spin-polarised) on 4 vCPUs (AMD EPYC).", "PBE single point, 47 runs (spin-polarised): from 58 s to 19 min (both of those: 36 atoms, 40 k-points, light settings) on 16 vCPUs, summing to 5.6 h.", "PBE single point, 8 runs (72 atoms, 24 k-points, spin-polarised, light settings): 98 s to 26 min each on 32 vCPUs, summing to 86 min.", "PBE relaxation (36 atoms, 105 k-points, spin-polarised, 8 steps): 8.0 min on 16 vCPUs (AMD EPYC).", "PBE single point, with its SCF unconverged, 3 runs (spin-polarised, light settings): from 4.3 min to 8.7 min (both of those: 72 atoms, 24 k-points) on 16 vCPUs, summing to 21 min.", "PBE single point with band energies, 3 runs (36 atoms, 180 k-points, spin-polarised): from 3.5 min (bands at 10 k-points) to 6.7 min (bands at 108 k-points) on 16 vCPUs (AMD EPYC), summing to 14 min.", "Together these used 148 vCPU-hours."]}}